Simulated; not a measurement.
{"formula": "AcFePtO6", "space_group": "P312", "property": "refractive index and optical absorption", "method": {"name": "r²SCAN+U by independent particles, moved to HSE06's gap, without excitons, local fields, phonons or spin–orbit coupling", "program": "dft", "known_error": "We have no test on magnets, and in our tests on 54 other crystals with direct gaps over 1.2 eV, it missed the refractive index measured below the gap by 3% on average."}, "notes": ["Spin–orbit coupling, which is left out, narrows the band gap by an estimated 0.18 eV, and may move the onsets by as much.", "The onsets share the error of HSE06's gap. In our tests on 44 magnetic insulators of 3d metals, HSE06 missed the measured gap, mostly an edge of absorption, by 0.7 eV on average, and was usually too wide.", "The remaining notes are on the crystal's structure and ground state.", "In our tests on oxides, the gap in r²SCAN with a U missed measured ones by 0.5 eV on average, and was about as often too wide as too narrow.", "With spin–orbit coupling a gap in r²SCAN+U is usually too narrow, so it needn't be nearer the real one than the gap without.", "r²SCAN+U can choose the wrong magnetic order, or give one to a crystal that really has none."], "caution": "Some of these results are doubtful; see the notes after them.", "values": {"refractive_index_at_long_wavelengths": 2.74, "electronic_permittivity": 7.51, "refractive_index_at_589_nm": 2.63, "refractive_index_at_589_nm_by_polarisation": {"across c": 2.85, "along c": 2.14}, "birefringence_at_long_wavelengths": 0.354, "birefringence_at_589_nm": 0.71, "abbe_number": null, "onset_of_direct_absorption_at_1_per_μm_eV": 1.71, "onset_above_band_gap_eV": 0.02, "onset_of_direct_absorption_at_10_per_μm_eV": 1.88, "direct_absorption_at_589_nm_per_μm": 32, "efficiency_of_an_ideal_solar_cell_0.5_μm_thick_by_direct_absorption_percent": 28.4}, "structure": {"cell": {"a": 5.136, "c": 5.34}, "sites": [["Fe", "1a", 0, 0, 0], ["Pt", "1c", "1/3", "2/3", 0], ["Ac", "1f", "2/3", "1/3", 0.5], ["O", "6l", 0.0301, 0.3163, 0.1981]], "relaxed_in": "r²SCAN+U (U = 2.5 eV on Fe)", "starting_structure": "a calculated one from the Alexandria database"}, "ground_state": {"method": "r²SCAN+U", "program": "dft", "energy_above_hull_meV_per_atom": 108, "magnetic_order": "antiferromagnetic"}, "notes_on_the_results": {"notes": ["Every transition is moved up by 1.03 eV, which makes the least direct gap 1.69 eV, as in HSE06. That is also its band gap, to within 0.02 eV.", "The transition across r²SCAN+U's least direct gap is forbidden or nearly so: its Kane energy 2|p|²/m is under 0.01 eV. No transition at that point up to 3.0 eV higher has a mean Kane energy of 1 eV.", "The polarisations' onsets lie close together: their spread, from where one reaches 1 per μm to where all do, is 0.02 eV.", "Up to 9 eV, the mean ε₂, smoothed by 0.1 eV, has 6 peaks, of which the lowest in energy and the most prominent are 8.1 at 2.0 eV, 5.5 at 3.5 eV, 6.0 at 4.1 eV and 7.3 at 6.3 eV.", "Light of 589 nm lies above the direct gap, so the index there is the real part of a complex one, which we haven't tested and which can change fast with the wavelength. The mean index doesn't rise from 656 nm to 486, where it is 3.99 and 2.43, so it has no Abbe number.", "Sunlight (AM1.5G) offers 23.0 mA/cm² above the band gap of 1.68 eV, of which a film 500 nm thick on a mirror, with no reflection at its front, absorbs 22.3. With only the radiative loss of a perfect absorber with that gap, a film's efficiency would be 28.4%. That is as uncertain as the absorption near the edge.", "The shift exceeds the gap that it corrects, so the strength of the absorption near the edge is uncertain. Where that absorption is strong, the index is uncertain too, even at long wavelengths. In a magnet one shift for all transitions is crude, and those within an ion's own shell, which colour many such crystals, are missing. If p, d or f levels of Pt form a band edge, spin–orbit coupling mixes them, which can brighten a weak or forbidden transition, though not one that parity forbids."]}, "run_times": {"this_property": ["HSE06 single point with band energies (18 atoms, 32 k-points, bands at 1 k-point, spin-polarised): 59 s on 32 vCPUs (Intel Xeon).", "r²SCAN+U single point with independent-particle optics, 2 runs (18 atoms, 256 k-points, spin-polarised): 55 s (1 k-point for the optics, 68 empty bands) and 15 min (98 empty bands, k·p interpolation between the k-points) on 16 vCPUs (Intel Xeon).", "Together these used 4.9 vCPU-hours."]}}